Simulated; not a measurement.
{"formula": "HfPt", "space_group": "Cmcm", "property": "optical response and colour of a metal", "method": {"name": "r²SCAN", "program": "dft", "known_error": "In our tests on 21 metals, its reflectance near 633 nm missed the measured one by 4 percentage points in the median, but by 19 to 28 in copper, TiN and AuAl₂, and in an earlier test by 38 in VN."}, "notes": ["The spectrum is that of independent particles, without local fields or spin–orbit coupling. The free electrons' damping isn't calculated, but taken as 0.1 eV. The transitions between bands are smeared by 0.1 eV, and their lifetimes, which would smooth peaks and dips, are left out.", "A reflectance is a flat surface's at normal incidence, and the colour is that of its mirror reflection in daylight. They and ε are means over polarisations. The film is free-standing and has that mean ε, and the sunlight is AM1.5G. The sphere is far smaller than the wavelength, and a value for a range is a mean over photon energy.", "The lowest plasmon is taken as the first energy at which ε₁ rises through zero with an ε₂ under 2, or under 5 if that zero is sharp. The strongest peak of energy loss can lie far higher. Over 8 eV ε₁ often grazes zero, so the plasmon can be many eV wide, and another zero could have counted. Its energy hasn't been tested against measurement."], "structure": {"cell": {"a": 3.381, "b": 10.321, "c": 4.277}, "sites": [["Hf", "4c", 0, 0.1421, 0.25], ["Pt", "4c", 0, 0.4074, 0.25]], "relaxed_in": "r²SCAN", "starting_structure": "a calculated one from the Materials Project"}, "values": {"unscreened_plasma_energy_of_free_electrons_eV": 4.06, "least_unscreened_plasma_energy_over_polarisations_eV": 3.43, "polarisation_of_plasmon_and_onset": "along a", "lowest_plasmon_eV": 14.21, "interband_onset_eV": null, "reflectance_percent": {"450 nm": 45, "550 nm": 50, "633 nm": 53, "650 nm": 53}, "permittivity_at_633_nm": {"ε1": -0.69, "ε2": 20}, "interband_ε2": {"0.5 eV": 48, "0.75 eV": 48, "1 eV": 45, "1.25 eV": 31, "1.5 eV": 23, "2 eV": 19, "3 eV": 13, "5 eV": 12}, "plasmonic_quality_−ε1/ε2_at_633_nm": 0.04, "colour_CIELAB": {"L*": 76, "a*": 2, "b*": 5, "C*": 6}, "sunlight_absorbed_by_an_opaque_piece_percent": 44, "daylight_through_a_10_nm_film_percent": 29, "width_of_hyperbolic_range_eV": 0.0, "absorption_of_a_small_sphere_in_water_um2_per_um3": {"400 to 700 nm": 16, "700 to 1350 nm": 5.3}, "mean_interband_ε2_from_800_to_2500_nm": 39}, "ground_state": {"method": "r²SCAN", "program": "dft", "energy_above_hull_meV_per_atom": 0, "magnetic_order": "none"}, "notes_on_the_results": {"notes": ["The free electrons' plasma energy is 4.06 eV (4.9 along a, 3.4 along b and 3.7 along c). The plasmon is given for light polarised along a, where the crystal conducts best. That polarisation's ε₁ first rises through zero at 3.43 eV, but with an ε₂ of 8.5 that is too damped to count as a plasmon. The lowest zero that is sharp, or has little loss, is the plasmon at 14.21 eV.", "Up to 8 eV, the mean ε₂ of the transitions between bands has a local peak of 13 at 5.2 eV. For light polarised along a, the ε₂ of the transitions between bands is already over 1 at 0.3 eV, the lowest energy that is looked at, so no onset is given. A clear window, in which it stays under 1 just above the plasmon, is looked for only where the plasmon lies under 5 eV.", "At 633 nm, by axis, ε is −7.1 + 25i along a, 2.9 + 17i along b and 2.1 + 17i along c. Depending on the polarisation, it reflects 63% along a, 48% along b and 49% along c, a contrast of 15 points.", "Between 0.5 and 5 eV, a small sphere of it in water absorbs with its most prominent peak at 3.75 eV, where its cross-section for each volume is 31 μm² per μm³ and ε is 0.86 + 7.4i for the polarisation that absorbs most. The sphere's plasmon needs ε₁ near −3.5 and a small ε₂.", "From 1.51 eV to 3.42 eV, ε₁ is negative for one polarisation and positive for another, and that is the widest of several such stretches. But to count as hyperbolic it has to be larger in size than ε₂ in both, and no such range is 0.05 eV wide. Within that stretch it comes nearest at 2.44 eV, where ε is −6.6 + 12i along a, 4.5 + 13i along b and 6.7 + 13i along c."]}, "run_times": {"this_property": ["r²SCAN single point with independent-particle optics (4 atoms, 756 k-points, 43 empty bands): 25 min on 4 vCPUs (AMD EPYC)."]}}